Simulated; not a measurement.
{"stack": "HfO₂ on Si(001)", "model": "The clean cell has 237 atoms and is 10.9 × 10.9 Å in the plane. It repeats 17 Å of Si and 14 Å of amorphous HfO₂, with no vacuum. The cell is a periodic stack of 17 Å of Si(001), at its own r²SCAN lattice in the plane, and 14 Å of amorphous HfO₂, of about 10.0 g/cm³. The channel's two faces have 24 Si–O and 4 Si–H bonds, and 2 Si–Si between their own atoms. The film has just enough oxygen to close every shell. The learned potentials NEP89 and PET-MAD melted the film and cooled it over about 160 ps, with restraints that kept the faces' chosen bonds, the layers and a small dipole, and kept it from crystallising. It was chosen from several such quenches for a clean gap and a weak field in the channel, in r²SCAN. r²SCAN made and undid 24 defects in it, to let it settle, and relaxed its atoms and its period. A real interface has many local structures, and this is only one model.", "method": "Plane-wave PAW DFT, with waves that fade out about a cutoff of 510 eV and end at 561, the one k-point (¼, ¼, ¼) and 0.01 eV of Gaussian smearing. The meta-GGA r²SCAN and the screened hybrid HSE06 each relaxed all the atoms, at a fixed lattice. A layer's band edges are calculated apart, in the same functional on a k-mesh, and lined up by the potential at its inner atoms. They are the bulk material's, and lack a thin layer's confinement, though a monolayer's are those of the lone sheet. A crystal's have r²SCAN's shift from spin–orbit coupling, which nothing else has, and a glass's lie in the tails of its bands. The edges of Si are its own crystal's, unstrained, over the whole zone and with r²SCAN's shift from spin–orbit coupling. The edges of amorphous HfO₂ are the mean highest filled and lowest empty levels of 6 bulk cells of about 110 atoms. They lie in its bands' tails, lack spin–orbit coupling, and in HSE06 scatter by 0.10 and 0.05 eV. Learned potentials quenched those cells, which were picked from more for a low energy and a wide gap, and DFT relaxed them.", "known_errors": "Against 36 measured valence offsets at insulators, HSE06 was 0.73 eV off on average (36% of their size), mostly too low. That missed our marks, but beat predicting no change between like cases. Against 21 measured barriers for electrons, counted from either edge of the channel, HSE06 was 0.62 eV off on average (19% of their size). That missed our marks, but beat predicting no change between like cases. Laboratories differ by over 1 eV on several of these pairs, and many samples have an interlayer that these stacks lack. This stack's HSE06 barrier for holes from Si into amorphous HfO₂, as a mean over its interfaces, is 0.20 eV (8%) under the median of 6 laboratories' measurements, which span 0.6 eV. This stack's HSE06 barrier for electrons from the valence edge of Si into amorphous HfO₂, as a mean over its interfaces, is 0.07 eV (2%) under one laboratory's measurement. So small an interface with a glass has a dipole of its own: over the unstrained models of SiO₂ on Si(001), HSE06's barrier for holes runs from 3.4 to 4.1 eV, a range of 18%. G₀W₀'s edges aren't shown to be better than the hybrids'. It has no vertex terms or vibrations, its gap of Si is 1.41 eV, or 26% over the 1.12 measured at room temperature, and a start from r²SCAN made seven crystals' gaps 6 to 15% narrower.", "band_offsets": [{"at": "interface 1, the upper (001) face of Si under HfO₂", "from": "Si", "into": "amorphous HfO₂", "barrier for holes, eV": {"HSE06": 2.17, "HISS": 2.49, "TASK": 1.9, "r²SCAN": 1.66}, "barrier for electrons, eV": {"HSE06": 2.26, "HISS": 2.46, "TASK": 2.41, "r²SCAN": 2.02}}, {"at": "interface 2, the lower (001) face of Si under HfO₂", "from": "Si", "into": "amorphous HfO₂", "barrier for holes, eV": {"HSE06": 2.87, "HISS": 3.23, "TASK": 2.61, "r²SCAN": 2.34}, "barrier for electrons, eV": {"HSE06": 1.56, "HISS": 1.72, "TASK": 1.7, "r²SCAN": 1.34}}], "layers": [{"material": "Si", "heights_angstrom": [0.1, 17.2], "bulk_gap_eV": {"HSE06": 1.13, "HISS": 1.41, "TASK": 1.0, "r²SCAN": 0.76}, "the edges' shifts by G₀W₀ from HSE06, in the bulk crystal, eV": {"valence": -0.55, "conduction": -0.27}, "HSE06's slope of an electron's energy along z, eV/nm, by a fit that is drawn towards zero where the sites scatter": -0.12}, {"material": "amorphous HfO₂", "heights_angstrom": [17.2, 31.7], "bulk_gap_eV": {"HSE06": 5.55, "HISS": 6.36, "TASK": 5.32, "r²SCAN": 4.44}, "HSE06's slope of an electron's energy along z, eV/nm, by a fit that is drawn towards zero where the sites scatter": -0.34}], "this_cell's_own_gap_at_its_k_point_eV": {"HSE06": 1.7, "HISS": 2.01, "TASK": 1.58, "r²SCAN": 1.29}, "structure_in_HSE06": {"lattice_angstrom": [[10.888, 0.0, 0.0], [0.0, 10.888, 0.0], [-0.388, -0.542, 31.636]], "symbols": ["Si", "Si", "Si", "Si", "Si", "Si", "Si", "Si", "Si", "Si", "Si", "Si", "Si", "Si", "Si", "Si", "Si", "Si", "Si", "Si", "Si", "Si", "Si", "Si", "Si", "Si", "Si", "Si", "Si", "Si", "Si", "Si", "Si", "Si", "Si", "Si", "Si", "Si", "Si", "Si", "Si", "Si", "Si", "Si", "Si", "Si", "Si", "Si", "Si", "Si", "Si", "Si", "Si", "Si", "Si", "Si", "Si", "Si", "Si", "Si", "Si", "Si", "Si", "Si", "Si", "Si", "Si", "Si", "Si", "Si", "Si", "Si", "Si", "Si", "Si", "Si", "Si", "Si", "Si", "Si", "Si", "Si", "Si", "Si", "Si", "Si", "Si", "Si", "Si", "Si", "Si", "Si", "Si", "Si", "Si", "Si", "Si", "Si", "Si", "Si", "Si", "Si", "Si", "Si", "O", "O", "O", "O", "O", "O", "H", "O", "H", "O", "O", "O", "O", "O", "O", "O", "O", "H", "O", "H", "O", "O", "O", "O", "Hf", "Hf", "O", "O", "O", "O", "Hf", "Hf", "O", "Hf", "O", "O", "Hf", "Hf", "Hf", "O", "O", "Hf", "Hf", "Hf", "O", "O", "O", "O", "Hf", "Hf", "O", "Hf", "O", "O", "O", "Hf", "O", "O", "Hf", "O", "Hf", "Hf", "O", "Hf", "Hf", "Hf", "Hf", "O", "O", "Hf", "O", "O", "O", "O", "Hf", "O", "O", "Hf", "O", "O", "Hf", "O", "O", "O", "O", "Hf", "O", "O", "O", "O", "O", "O", "O", "O", "O", "O", "O", "O", "O", "O", "Hf", "Hf", "O", "O", "O", "O", "Hf", "Hf", "Hf", "O", "Hf", "O", "Hf", "O", "O", "Hf", "O", "O", "Hf", "Hf", "O", "O", "O", "O", "O", "O", "O", "O", "O", "O", "Hf", "Hf", "O"], "positions_angstrom": [[0.17, -0.41, 0.41], [2.41, 3.07, 0.56], [-0.02, 5.19, 0.66], [2.4, 8.23, 0.71], [5.38, -0.17, 0.45], [7.45, 3.18, 0.77], [5.84, 4.97, 0.74], [7.64, 8.39, 0.4], [1.24, 1.31, 1.69], [3.98, 4.11, 1.94], [1.14, 6.75, 1.98], [3.94, 9.51, 1.89], [6.54, 1.34, 1.87], [9.31, 4.03, 1.94], [6.7, 6.8, 1.9], [9.33, 9.48, 1.7], [-0.16, 2.6, 3.16], [2.55, 0.02, 3.19], [-0.26, 8.15, 3.21], [2.59, 5.44, 3.28], [5.22, 2.66, 3.3], [8.02, -0.02, 3.12], [5.29, 8.13, 3.24], [8.05, 5.48, 3.3], [1.2, 4.02, 4.54], [3.88, 1.32, 4.64], [1.16, 9.52, 4.52], [3.91, 6.81, 4.63], [6.63, 4.07, 4.58], [9.36, 1.31, 4.55], [6.67, 9.52, 4.53], [9.38, 6.81, 4.66], [-0.19, -0.04, 5.93], [2.53, 2.7, 5.96], [-0.13, 5.4, 5.93], [2.52, 8.17, 5.92], [5.29, -0.04, 5.92], [8.01, 2.69, 5.91], [5.27, 5.42, 5.96], [7.99, 8.17, 5.95], [1.16, 1.33, 7.29], [3.9, 4.06, 7.31], [1.2, 6.77, 7.31], [3.91, 9.5, 7.27], [6.64, 1.33, 7.29], [9.37, 4.05, 7.27], [6.63, 6.8, 7.29], [9.35, 9.5, 7.32], [-0.18, 2.7, 8.64], [2.55, -0.02, 8.62], [-0.18, 8.13, 8.66], [2.56, 5.42, 8.68], [5.28, 2.69, 8.65], [7.99, -0.03, 8.67], [5.25, 8.13, 8.64], [8.01, 5.43, 8.61], [1.18, 4.04, 10.03], [3.89, 1.32, 10.0], [1.21, 9.5, 9.98], [3.93, 6.78, 10.03], [6.66, 4.08, 9.97], [9.36, 1.35, 10.01], [6.6, 9.49, 10.01], [9.35, 6.75, 10.02], [-0.13, -0.01, 11.33], [2.54, 2.67, 11.38], [-0.17, 5.41, 11.4], [2.56, 8.15, 11.36], [5.22, -0.04, 11.37], [8.02, 2.75, 11.34], [5.3, 5.39, 11.37], [7.94, 8.09, 11.35], [1.19, 1.32, 12.78], [3.93, 4.03, 12.71], [1.24, 6.77, 12.71], [3.88, 9.48, 12.78], [6.58, 1.43, 12.61], [9.36, 4.06, 12.78], [6.62, 6.73, 12.79], [9.35, 9.49, 12.57], [-0.13, 2.72, 14.15], [2.54, -0.03, 14.18], [-0.21, 8.14, 13.94], [2.64, 5.41, 14.07], [5.27, 2.69, 14.11], [7.98, 0.04, 13.79], [5.21, 8.08, 14.13], [7.99, 5.37, 14.19], [1.31, 4.09, 15.5], [3.96, 1.3, 15.54], [1.11, 9.41, 15.41], [3.92, 6.71, 15.61], [6.59, 4.02, 15.58], [9.24, 1.31, 15.28], [6.68, 9.59, 15.14], [9.46, 6.77, 15.39], [-0.57, -0.29, 16.55], [2.91, 2.96, 16.87], [0.33, 5.86, 16.7], [1.98, 7.61, 16.63], [5.54, -0.02, 16.73], [7.67, 2.29, 16.75], [5.14, 5.2, 17.09], [8.11, 8.34, 16.42], [4.02, 4.02, 17.54], [-1.72, -1.4, 17.19], [6.63, 1.11, 17.29], [-0.3, 0.41, 18.01], [2.34, 2.31, 18.25], [-0.03, 5.41, 18.2], [2.18, 8.04, 18.03], [5.0, -0.98, 17.95], [8.37, 2.83, 17.95], [5.72, 5.76, 18.51], [6.98, 7.66, 17.32], [6.1, -1.86, 31.61], [0.95, -2.08, 31.82], [0.8, 3.6, 31.94], [-0.65, -0.65, 30.52], [2.77, 2.44, 30.76], [-1.1, 5.11, 30.92], [2.66, 7.01, 31.2], [4.46, -0.01, 30.67], [7.28, 2.3, 30.93], [5.38, 4.84, 30.81], [7.49, 7.37, 30.51], [8.55, 4.42, 25.22], [-4.93, 3.25, 24.41], [-5.2, -3.63, 26.11], [0.16, 6.77, 23.0], [15.41, 11.2, 27.95], [16.38, 9.73, 20.62], [-4.65, 9.19, 27.05], [1.22, 5.36, 29.19], [-5.19, -1.77, 22.76], [5.01, -17.24, 23.22], [7.84, -6.57, 28.75], [3.94, 3.17, 20.22], [8.08, 0.89, 19.89], [2.04, 13.15, 23.67], [1.0, -9.49, 19.45], [8.38, -3.04, 21.17], [2.53, 3.61, 29.16], [2.49, 4.57, 20.49], [-0.4, -21.4, 20.77], [-0.77, 4.85, 19.96], [5.87, 4.88, 28.89], [3.19, 0.87, 22.74], [11.23, 5.28, 21.54], [2.94, -0.81, 21.63], [5.95, 4.18, 26.91], [6.95, -0.45, 29.19], [6.37, 8.48, 29.18], [5.97, 8.0, 19.03], [11.44, 2.98, 29.09], [7.84, 6.01, 24.02], [-11.67, -2.14, 20.31], [4.75, 13.83, 28.78], [7.99, 1.52, 25.77], [-8.27, 6.0, 24.95], [13.42, 2.7, 27.34], [1.08, -11.12, 23.26], [-4.06, 4.95, 20.45], [-9.21, -0.59, 19.53], [-1.47, -3.11, 26.57], [-4.64, 0.9, 20.78], [-1.05, 11.39, 27.86], [11.74, -1.31, 21.47], [5.66, 12.04, 29.28], [12.55, -1.3, 25.26], [1.66, -7.07, 22.28], [10.19, 8.74, 22.85], [-14.06, 8.97, 19.41], [-0.78, 4.63, 29.03], [-9.44, 0.22, 28.55], [7.66, -3.84, 25.84], [5.97, 3.01, 20.05], [7.62, 9.89, 21.89], [2.35, 6.66, 28.12], [8.86, 20.5, 25.7], [4.39, -2.43, 29.26], [3.34, 6.62, 21.14], [14.56, -4.05, 26.49], [3.06, 9.5, 26.78], [-1.68, 2.01, 21.37], [-1.65, 0.76, 23.4], [9.8, 3.39, 27.36], [-7.58, -0.25, 24.49], [-8.8, 1.98, 21.05], [11.1, 1.49, 24.08], [-4.37, 7.12, 20.73], [-6.98, 7.9, 19.57], [15.31, 7.68, 22.32], [-5.91, -2.3, 24.76], [-2.31, -4.75, 19.86], [9.91, 6.0, 27.51], [-7.2, 5.28, 28.68], [-9.47, -5.22, 26.55], [-13.27, 3.77, 20.65], [4.04, 2.89, 22.24], [-3.99, 4.94, 22.5], [-9.23, 8.46, 28.99], [-1.75, 6.36, 22.42], [-4.76, 6.73, 28.12], [-2.27, 9.76, 23.71], [-6.1, -0.62, 25.9], [-7.85, 5.45, 22.93], [1.64, -3.15, 24.35], [-0.22, -8.06, 22.55], [1.52, -3.24, 21.58], [14.02, -0.96, 28.8], [0.5, 12.72, 27.36], [-10.94, 9.73, 28.69], [15.7, 5.06, 21.06], [4.39, 13.9, 26.39], [0.74, 11.3, 25.79], [-3.07, 3.29, 26.86], [-0.95, -4.23, 24.84], [-3.57, -8.96, 22.19], [6.77, 1.49, 24.1], [16.02, -9.55, 25.61], [0.35, 8.72, 26.73], [18.92, 10.75, 27.32], [3.68, 10.01, 19.7], [18.02, -9.19, 28.03], [4.33, 1.07, 19.94], [-0.32, -8.05, 19.78], [-5.15, 6.0, 24.52], [-5.65, 0.47, 22.64], [-1.97, -1.98, 28.21], [0.25, -8.03, 25.54], [11.76, 5.05, 24.06], [3.67, 4.26, 25.09], [7.42, -2.92, 23.24], [10.52, 4.81, 25.77], [-1.66, -0.66, 19.3], [-4.21, 10.36, 24.42]]}, "run_times": ["r²SCAN relaxation (237 atoms): 120 s on 16 vCPUs (AMD EPYC).", "r²SCAN single point with a search for lower states in the DFT code (237 atoms): 243 s on 16 vCPUs (AMD EPYC).", "HSE06 relaxation (237 atoms): 712 s on 16 vCPUs (AMD EPYC).", "HSE06 single point with a search for lower states in the DFT code (237 atoms): 1,194 s on 32 vCPUs (AMD EPYC).", "HISS single point with a search for lower states in the DFT code (237 atoms): 1,365 s on 32 vCPUs (AMD EPYC).", "TASK single point with a search for lower states in the DFT code (237 atoms): 240 s on 16 vCPUs (AMD EPYC)."]}